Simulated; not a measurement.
{"step": "Mo((CH3)3CN)2(HN(CH3)2)(NH)* → Mo((CH3)3CN)2(NH)* + HN(CH3)2*", "face": "β-Mo₂N(001)", "about": "Part of a network of reactions for the thermal atomic layer deposition of Mo2N on itself. The slab was cut from the crystal at rev-vdW-DF2's lattice (a = 4.244, c = 7.987 Å), and is 10.3 Å thick, with its lowest 67% of atoms held and Mo and N outermost. In rev-vdW-DF2 it had the lowest surface energy of 12 endings with the film's own formula, of 8 low-index faces that aren't polar, each in its smallest cell. In rev-vdW-DF2's tests of this slab with Cl, CO and an adatom, a finer k-mesh than the energies' moved an energy of adsorption by up to 0.03 eV (1.3%), a wider cell (where the site was the same) by 0.01 eV (0.4%), and more held layers by 0.01 eV (0.6%), where the percentages are of those energies' mean size. In rev-vdW-DF2 3.5% of the bulk crystal's phonon modes are imaginary, down to 125i cm⁻¹, so it may distort, though this slab didn't. By that functional's static energies this ending would take up more N wherever the film is stable, so a lone fragment here binds to a face that would probably be partly covered. Vibrations are taken on a rigid slab, so by the reduced mass the stretch of a bond to one of its N, other than H's, can be a quarter or more too low. The film is taken to be this form of the crystal, though it may grow in another, or be amorphous.", "method": "Plane-wave PAW DFT in our DFT code. rev-vdW-DF2 made the structures and vibrations, from starts that learned potentials proposed, and r²SCAN+rVV10, optB88-vdW and RPBE are single points on those structures. optB88-vdW is close kin to rev-vdW-DF2, so their agreement shows little, and RPBE has no dispersion, so it binds large fragments too weakly. A star marks what is adsorbed. Each fragment is alone in its cell on a clean face, where a film that grows is crowded and rough. Energies are electronic, with no zero-point energy unless they say so. The slab is Mo108N54, with its lowest 108 atoms held, in a cell of 1.62 nm² by 30 Å, with a dipole correction. Its k-mesh is 2×2 shifted for structures and 2×2 shifted for energies, which are extrapolated from a Gaussian smearing of 0.2 eV. Each energy had a search for lower electronic states. rev-vdW-DF2's also tested for a magnet, and the other methods have spin only where it found one. Wavenumbers are with the slab held still, so by the reduced mass the stretch of a bond to one of its atoms is too low, by up to about half where that atom is much the lighter. Reactants and products are each at their lowest found, and apart, from runs that aren't among those timed here. Atoms count as bonded within 1.22 times the sum of their covalent radii plus 0.1 Å, and hollows of different stacking aren't told apart.", "search": "The learned potential PET-MAD began 18 scans and 40 guesses with the bonds half made, and refined the lowest, which it also tried at 24 other places. Another learned potential climbed from 32 copies of the lowest tops. DFT tried 2 of the lowest paths, and a lower one may exist. Moves between sites and conformers are taken to be faster than the step. One calculator jumped between all these structures, which is the likely cause of any warning on its trajectory's energy.", "known_errors": ["Against 15 barriers of small molecules on Ru, Rh, Ir and NiAl, derived from measurements (three are those of functionals that match molecular beams, one of them RPBE), the mean absolute error was 0.41 eV (46% of the mean size) in rev-vdW-DF2, 0.50 (55%) in r²SCAN+rVV10, 0.35 (39%) in optB88-vdW and 0.16 (18%) in RPBE. On average rev-vdW-DF2 put the 7 from the gas 0.56 eV (77%) too low, the 5 splittings on the surface 0.29 eV (31%) too low and the 3 recombinations 0.28 eV (22%) too high. In rev-vdW-DF2, 29 differences between them of over 0.2 eV (0.87 on average) were 58% off, and 86% had the right sign. So rev-vdW-DF2 missed our pass mark (0.2 eV and 25%, with differences under 50% off and 85% right in sign). RPBE met it. Trends between faces are barely tested. No measured case had a halogen, a precursor or a large ligand, or was on Mo or a silicide.", "In all 26 whole reactions that were checked against tabulated enthalpies (of metal halides, carbonyls and RuO₄), all four methods put the way from the gaseous precursor to the film too far uphill, by a mean 1.6 to 1.9 eV a molecule (47% to 57% of the mean size). Their spread doesn't show this error, and how it's shared among the steps is unknown.", "A random 162 steps were searched again on PET-MAD alone, about three times as hard and from another seed. In rev-vdW-DF2 its top was over 0.1 eV lower (about 14% of a typical barrier) in 24, and that much higher in 11. Only 10 of the lower ones were converged saddles that lead to the products, and those were at most 0.5 eV lower.", "As a test of the program alone, VASP made r²SCAN+rVV10 single points on the same structures for 1099 steps of smaller fragments without spin. Its barriers differed from our DFT code's by a mean 0.004 eV (0.6% of their mean size), and by at most 0.03."], "outcome": "The top is a saddle that was converged on DFT's forces, with a negative curvature along its mode. DFT relaxations from its two sides gave the structures before and after it. Those could stop at 0.05 eV/Å, so either may be a shelf and no true minimum.", "top_above_the_reactants_eV": {"rev-vdW-DF2": 0.41, "r²SCAN+rVV10": 0.36, "optB88-vdW": 0.39, "RPBE": 0.33, "range": "0.08 eV, 21% of their mean size (0.05 eV without RPBE)"}, "reaction_energy_eV": {"rev-vdW-DF2": -0.81, "r²SCAN+rVV10": -0.84, "optB88-vdW": -0.75, "RPBE": -0.95, "range": "0.20 eV, 24% of their mean size (0.09 eV without RPBE)", "signs": "agree"}, "rates": {"about": "By transition-state theory, at kT/h over the highest in free energy of the top and the two sides, with no tunnelling, diffusion or count of equivalent paths. Where two fragments meet, a constant is per site, and is to be multiplied by both coverages. The adsorbate's atoms vibrate harmonically on a rigid slab, with imaginary modes and those under 50 cm⁻¹ raised to that, which understates the entropy of what is loosely bound.", "°C": [200, 300, 400], "forward": {"rev-vdW-DF2_zero_point_change_to_the_top_eV": -0.04, "rev-vdW-DF2_prefactor_over_the_top_at_300_°C_per_s": "6.8e+12", "log10_rate_constant_per_s": {"rev-vdW-DF2": [8.9, 9.6, 10.1], "r²SCAN+rVV10": [9.3, 10.0, 10.4], "optB88-vdW": [9.0, 9.7, 10.2], "RPBE": [9.7, 10.3, 10.7], "range": [0.8, 0.7, 0.6], "range_without_RPBE": [0.4, 0.4, 0.3]}}, "backward": {"rev-vdW-DF2_zero_point_change_to_the_top_eV": -0.07, "rev-vdW-DF2_prefactor_over_the_top_at_300_°C_per_s": "2.3e+12", "log10_rate_constant_per_s": {"rev-vdW-DF2": [0.2, 2.3, 3.9], "r²SCAN+rVV10": [0.3, 2.4, 3.9], "optB88-vdW": [0.9, 3.0, 4.4], "RPBE": [-0.6, 1.7, 3.3], "range": [1.5, 1.3, 1.1], "range_without_RPBE": [0.7, 0.7, 0.5]}}}, "in_rev-vdW-DF2": {"apart": {"Mo((CH3)3CN)2(HN(CH3)2)(NH)*": "Mo to 4 Mo; N to 1 Mo (×3)", "Mo((CH3)3CN)2(NH)*": "Mo to 4 Mo and 1 N; N to 1 Mo (×2); N to 2 Mo", "HN(CH3)2*": "N to 1 Mo"}, "along_the_path": {"before": {"eV_against_the_top_on_the_structures_mesh": -0.3, "parting_Mo1–N34_Å": 2.38, "bonded": "Mo to 4 Mo; H to 1 Mo; N to 1 Mo (×3)"}, "top": {"eV_against_the_top_on_the_structures_mesh": 0.0, "parting_Mo1–N34_Å": 2.85, "bonded": "Mo to 4 Mo; H to 1 Mo; N to 1 Mo (×3)"}, "after": {"eV_against_the_top_on_the_structures_mesh": -0.63, "parting_Mo1–N34_Å": 3.34, "bonded": "Mo to 3 Mo; H to 1 Mo; N to 1 Mo (×4)"}}, "at_the_top": {"bonds_to_the_slab_Å": {"Mo1–Mo(s)": [2.68, 2.75, 2.79, 3.18], "H8–Mo(s)": [2.15], "N15–Mo(s)": [2.0], "N29–Mo(s)": [2.01], "N40–Mo(s)": [1.98]}, "own_bonds_Å": {"C2–C6": 1.53, "C6–C7": 1.54, "C6–C11": 1.54, "Mo1–N15": 1.91, "C6–N15": 1.47, "C16–C20": 1.54, "C20–C21": 1.54, "C20–C25": 1.54, "Mo1–N29": 2.01, "C20–N29": 1.47, "C30–N34": 1.47, "N34–C36": 1.47, "Mo1–N40": 1.97}, "bader_charge_e": -1.29, "bader_charges_e": {"Mo1": 1.32, "C2": 0.01, "C6": 0.38, "C7": -0.04, "C11": 0.01, "N15": -1.09, "C16": 0.01, "C20": 0.39, "C21": 0.0, "C25": 0.02, "N29": -1.17, "C30": 0.31, "N34": -1.0, "C36": 0.33, "N40": -1.21}, "work_function_eV": {"clean": 4.16, "with_it": 3.06}, "d_band_centre_of_the_bonded_atoms_when_clean_eV": -0.32, "largest_move_of_a_slab_atom_Å": 0.22, "wavenumbers_cm-1": "61i 43 66 69 73 80 88 98 104 124 138 143 156 193 209 216 220 222 237 239 259 262 268 274 277 289 302 314 333 348 362 372 389 407 424 439 460 486 500 510 516 573 640 650 751 769 771 827 866 868 876 892 913 917 923 966 972 975 979 990 1004 1006 1051 1095 1139 1144 1145 1176 1183 1185 1194 1206 1269 1284 1302 1319 1342 1349 1380 1387 1396 1401 1402 1409 1414 1417 1420 1422 1424 1427 1434 1440 1444 1446 1449 1457 1504 2729 2764 2792 2854 2863 2867 2917 2930 2938 2947 2950 2952 2959 2960 2961 2992 2996 3001 3003 3009 3011 3013 3019 3027 3329 3387", "structure_Å": "Mo1 0.00 0.00 1.80; C2 3.79 0.75 3.14; H3 4.33 1.02 2.21; H4 3.23 1.63 3.48; H5 4.55 0.50 3.90; C6 2.85 -0.43 2.87; C7 3.67 -1.67 2.46; H8 4.42 -1.34 1.70; H9 4.28 -2.06 3.30; H10 3.02 -2.48 2.12; C11 2.09 -0.79 4.16; H12 1.45 0.04 4.48; H13 1.45 -1.68 3.99; H14 2.79 -1.01 4.98; N15 1.91 -0.07 1.80; C16 -1.48 3.98 2.81; H17 -1.46 4.80 3.55; H18 -1.48 4.47 1.80; H19 -2.42 3.43 2.93; C20 -0.25 3.06 2.92; C21 1.03 3.88 2.68; H22 0.90 4.47 1.74; H23 1.20 4.63 3.47; H24 1.91 3.23 2.60; C25 -0.20 2.53 4.36; H26 -0.10 3.36 5.08; H27 -1.11 1.97 4.62; H28 0.68 1.87 4.49; N29 -0.33 1.97 1.94; C30 -4.11 0.11 2.87; H31 -4.52 0.46 3.84; H32 -4.56 0.70 2.06; H33 -4.42 -0.94 2.71; N34 -2.65 0.20 2.82; H35 -2.36 1.19 2.78; C36 -2.09 -0.44 4.01; H37 -2.29 -1.52 3.96; H38 -2.52 -0.04 4.95; H39 -0.99 -0.31 4.06; N40 -0.38 -1.93 1.90; H41 -0.65 -2.63 2.60; Mo(s) -2.39 -0.01 -0.30; Mo(s) 1.80 -0.02 -0.20; Mo(s) -0.34 1.99 -0.07; Mo(s) -0.37 -2.03 -0.08; Mo(s) 3.98 -2.13 -0.26"}}, "notes": ["Whatever has over nine atoms other than H is in a wider cell than the rest. Each energy is taken against its own cell's clean slab."], "run_times": ["a search for a fragment's poses with the learned potential PET-MAD (203 atoms): 2,251 s on 16 vCPUs (AMD EPYC).", "a search for a step's saddles with the learned potential PET-MAD (203 atoms): 2,827 s on 16 vCPUs (Intel Xeon).", "rev-vdW-DF2 search for a saddle and its ends in our DFT code, with the learned potential PET-MAD choosing the steps (203 atoms): 7,084 s on 16 vCPUs (Intel Xeon).", "rev-vdW-DF2 relaxation of a slab in our DFT code (162 atoms): 446 s on 16 vCPUs (Intel Xeon).", "rev-vdW-DF2 single point on a slab in our DFT code, with a search for lower electronic states, 3 runs (162 to 203 atoms): 199 to 1,650 s each on 16 vCPUs (AMD EPYC, Intel Xeon).", "r²SCAN+rVV10 single point on a slab in our DFT code, with a search for lower electronic states, 2 runs (162 to 203 atoms): 519 to 940 s each on 16 vCPUs (Intel Xeon).", "optB88-vdW single point on a slab in our DFT code, with a search for lower electronic states, 2 runs (162 to 203 atoms): 121 to 602 s each on 16 vCPUs (AMD EPYC, Intel Xeon).", "RPBE single point on a slab in our DFT code, with a search for lower electronic states, 2 runs (162 to 203 atoms): 101 to 121 s each on 16 vCPUs (AMD EPYC, Intel Xeon).", "searches for saddles and their ends with a learned potential, and not DFT (203 atoms): 40 s on one shared H100.", "rev-vdW-DF2 force constants of an adsorbate by finite differences in our DFT code, 7 runs (203 atoms): 2,025 to 6,534 s each on 16 vCPUs (AMD EPYC, Intel Xeon)."]}